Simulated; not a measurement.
{"material": "amorphous Lu₀.₉Ga₀.₁O₁.₅ on GaN", "family": "amorphous insulators on GaN and silicon carbide", "design": {"channel": "GaN", "host": "Lu", "guest": "Ga", "share": 0.1, "nitrogen": 0}, "what": "one cell of amorphous Lu₀.₉Ga₀.₁O₁.₅", "formula": "Ga4Lu36O60", "method": "Quenched from the melt with the learned potential PET-MAD, which also gave the vibrations, and relaxed with its cell in r²SCAN (our DFT code). The gap with vibrations is from one snapshot, so its difference from the gap at rest is noisy. A gap is at Γ. It passes over one filled level for every 20 anions, and up to as many empty ones that are spread over fewer than ten atoms. The optical permittivity is from r²SCAN in VASP.", "check_against_measurements": {"summary": "Barriers for holes were compared with 18 photoemission values from three groups, mostly of simple oxides on GaN. A change of insulator within one group's values was 0.63 eV off, against 1.03 eV for predicting no change, but among the metal oxides alone it was hardly better than predicting no change. Barriers for electrons failed the same check (1.6 eV off, no better than no change), and oxynitrides, the interface's own dipole and the other properties are unchecked.", "properties": {"barrier for holes": {"bar": "missed, with an error in a change of 0.63 eV, where 0.5 was allowed and predicting no change gives 1.03", "least_change_taken_as_resolved": "0.65 eV"}}, "failed": {"barrier for electrons": "an error in a change of 1.63 eV, against a bar of 0.50 and 1.60 for predicting no change"}}, "known_limit": "Against 12 measured cases on GaN and SiC, ten of this method's conduction edges were within about 0.8 eV, as often high as low. MgO's was about 3 eV too low, and that of an oxide of Al and Ti 1.5 eV too high. So a change in the barrier for electrons between insulators was no better than predicting none.", "caveats": ["By our own rule, a cell is partly crystallised if its cations' strongest Bragg peak is over half a perfect crystal's. Glassy ones have 0.15 to 0.4 of it, and some lie between.", "The hybrid's gaps of these glasses can miss those of real films by about 2 eV either way. Silica's is 9.9 eV against a measured 8.9 (Afanas'ev and Stesmans, 2000), and MgO's barriers on GaN are 2.3 eV for holes and 0.1 for electrons, against a measured 1.2 and 2.8 (Supardan and colleagues, 2019)."], "quench_ps": 14.7, "partly_crystallised": false, "density_g_cm3": 8.771, "optical_permittivity_zz": 3.589, "gap_ev": {"r2scan": 3.646, "hse06": 4.829, "dielectric_dependent_pbe0": 5.836, "dielectric_dependent_pbe0_with_vibrations": 5.568}, "cations": {"Ga": {"anions_around": 4.5, "median_bond_angstrom": 1.903}, "Lu": {"anions_around": 6.056, "median_bond_angstrom": 2.227}}, "largest_force_left_ev_angstrom": 0.02, "structure_from_learned_potential": {"lattice_angstrom": [[11.253, 0.0, 0.0], [0.0, 11.253, 0.0], [0.0, 0.0, 11.253]], "sites_fractional": [["O", 0.0588, 0.5669, 0.2268], ["Lu", 0.4081, 0.7481, 0.6698], ["Lu", 0.7507, 0.0347, 0.897], ["O", 0.7443, 0.2315, 0.4819], ["Lu", 0.0947, 0.7724, 0.6168], ["O", 0.7015, 0.0623, 0.7066], ["Lu", 0.6528, 0.7261, 0.8921], ["Lu", 0.7741, 0.2457, 0.6655], ["O", 0.274, 0.8199, 0.5496], ["Lu", 0.5122, 0.5593, 0.3986], ["Lu", 0.4439, 0.7557, 0.1865], ["O", 0.1486, 0.6096, 0.4852], ["O", 0.6761, 0.6752, 0.6928], ["O", 0.4554, 0.7704, 0.8554], ["O", 0.4343, 0.5754, 0.5921], ["Lu", 0.2748, 0.2712, 0.3242], ["O", 0.1875, 0.5407, 0.9921], ["O", 0.568, 0.1116, 0.9446], ["Lu", 0.0484, 0.1739, 0.5071], ["O", 0.156, 0.1544, 0.8722], ["O", 0.3847, 0.4087, 0.4008], ["Lu", 0.7296, 0.8721, 0.6321], ["O", 0.1059, 0.9675, 0.1229], ["O", 0.9604, 0.2096, 0.6722], ["O", 0.969, 0.2458, 0.0922], ["O", 0.4488, 0.0811, 0.4671], ["O", 0.7871, 0.8592, 0.8095], ["O", 0.0014, 0.4073, 0.8977], ["O", 0.9245, 0.0943, 0.3433], ["Lu", 0.2794, 0.2176, 0.7525], ["Lu", 0.0357, 0.4253, 0.086], ["Lu", 0.4625, 0.9565, 0.9201], ["O", 0.8837, 0.8684, 0.2084], ["O", 0.0732, 0.7729, 0.9755], ["O", 0.6012, 0.6979, 0.0847], ["O", 0.6293, 0.4902, 0.2746], ["Lu", 0.9381, 0.7586, 0.8477], ["O", 0.0972, 0.8063, 0.3504], ["Lu", 0.255, 0.5558, 0.1873], ["Lu", 0.5706, 0.133, 0.1393], ["O", 0.7491, 0.9655, 0.4655], ["O", 0.349, 0.6463, 0.333], ["O", 0.6629, 0.5086, 0.5067], ["Lu", 0.287, 0.0027, 0.1814], ["Ga", 0.7579, 0.1129, 0.3668], ["O", 0.0673, 0.8765, 0.7634], ["Lu", 0.835, 0.594, 0.5899], ["Lu", 0.6939, 0.8549, 0.1659], ["Lu", 0.5919, 0.4925, 0.6805], ["O", 0.208, 0.3668, 0.1684], ["Lu", 0.2601, 0.7292, 0.9404], ["Lu", 0.9467, 0.0618, 0.1484], ["O", 0.1276, 0.3657, 0.4204], ["Lu", 0.7497, 0.3968, 0.3779], ["O", 0.3776, 0.18, 0.171], ["O", 0.571, 0.2888, 0.6854], ["Lu", 0.981, 0.2177, 0.8644], ["Lu", 0.0561, 0.7799, 0.1648], ["O", 0.5817, 0.7626, 0.3172], ["O", 0.218, 0.3961, 0.7005], ["O", 0.5627, 0.3184, 0.0702], ["O", 0.0693, 0.9832, 0.5232], ["Lu", 0.1164, 0.973, 0.9161], ["Lu", 0.5428, 0.9266, 0.4065], ["O", 0.7298, 0.2483, 0.2531], ["O", 0.6478, 0.0182, 0.2735], ["Ga", 0.0526, 0.5126, 0.387], ["O", 0.4213, 0.5236, 0.1115], ["Lu", 0.5285, 0.0998, 0.6347], ["Lu", 0.9361, 0.9064, 0.4115], ["Lu", 0.8168, 0.4671, 0.8805], ["Ga", 0.2479, 0.76, 0.3941], ["Lu", 0.6167, 0.506, 0.0927], ["Lu", 0.3691, 0.3413, 0.0593], ["O", 0.8945, 0.7778, 0.5538], ["O", 0.5387, 0.8817, 0.5968], ["O", 0.6198, 0.4893, 0.8811], ["O", 0.8994, 0.5013, 0.4329], ["Lu", 0.2671, 0.0117, 0.4854], ["O", 0.236, 0.6753, 0.753], ["O", 0.3984, 0.0587, 0.7567], ["Lu", 0.2709, 0.4716, 0.5395], ["O", 0.9398, 0.0427, 0.9401], ["O", 0.9861, 0.6203, 0.7228], ["O", 0.8114, 0.4289, 0.0763], ["O", 0.4712, 0.9406, 0.1278], ["Ga", 0.7996, 0.2679, 0.1033], ["O", 0.201, 0.0993, 0.3312], ["O", 0.7642, 0.1052, 0.0819], ["O", 0.7806, 0.2564, 0.8719], ["O", 0.7869, 0.4382, 0.6942], ["Lu", 0.132, 0.5176, 0.8067], ["O", 0.3489, 0.8892, 0.331], ["O", 0.386, 0.3113, 0.881], ["Lu", 0.574, 0.2872, 0.8797], ["O", 0.2885, 0.9209, 0.9713], ["O", 0.2277, 0.1786, 0.5682], ["O", 0.2555, 0.7405, 0.1363], ["O", 0.6547, 0.8964, 0.9847], ["O", 0.8193, 0.6444, 0.9412]]}, "structure_after_r2scan": {"lattice_angstrom": [[11.294, -0.205, -0.093], [-0.205, 11.014, 0.022], [-0.093, 0.022, 11.477]], "sites_fractional": [["O", 0.0575, 0.5643, 0.2241], ["Lu", 0.4028, 0.7483, 0.6723], ["Lu", 0.7552, 0.0404, 0.8975], ["O", 0.7407, 0.2283, 0.4819], ["Lu", 0.0931, 0.7841, 0.6203], ["O", 0.7004, 0.0608, 0.7078], ["Lu", 0.6554, 0.7235, 0.8897], ["Lu", 0.7699, 0.2461, 0.6625], ["O", 0.2726, 0.8214, 0.5488], ["Lu", 0.5126, 0.5614, 0.4003], ["Lu", 0.4506, 0.7475, 0.1874], ["O", 0.1474, 0.6082, 0.4849], ["O", 0.6825, 0.6757, 0.6935], ["O", 0.4559, 0.7677, 0.8557], ["O", 0.4323, 0.5756, 0.5928], ["Lu", 0.2723, 0.2692, 0.3128], ["O", 0.194, 0.5381, 0.987], ["O", 0.5726, 0.116, 0.9547], ["Lu", 0.0475, 0.1747, 0.506], ["O", 0.1575, 0.1609, 0.8644], ["O", 0.3839, 0.4011, 0.4011], ["Lu", 0.7321, 0.8724, 0.635], ["O", 0.1078, 0.9656, 0.1198], ["O", 0.9568, 0.2115, 0.6632], ["O", 0.9703, 0.2518, 0.1204], ["O", 0.4487, 0.0769, 0.471], ["O", 0.7935, 0.8633, 0.8113], ["O", 0.0009, 0.406, 0.8965], ["O", 0.9231, 0.095, 0.347], ["Lu", 0.2835, 0.2181, 0.7477], ["Lu", 0.0386, 0.4265, 0.0815], ["Lu", 0.4658, 0.9567, 0.922], ["O", 0.8841, 0.8696, 0.2068], ["O", 0.0753, 0.7703, 0.9747], ["O", 0.6124, 0.7045, 0.0913], ["O", 0.6261, 0.4902, 0.2767], ["Lu", 0.9402, 0.7579, 0.8458], ["O", 0.0959, 0.8036, 0.3444], ["Lu", 0.2542, 0.5575, 0.1891], ["Lu", 0.5652, 0.1413, 0.1445], ["O", 0.7504, 0.9586, 0.4651], ["O", 0.3406, 0.6384, 0.3381], ["O", 0.6621, 0.507, 0.5088], ["Lu", 0.2905, 0.9908, 0.179], ["Ga", 0.7572, 0.1083, 0.3704], ["O", 0.0679, 0.8856, 0.7662], ["Lu", 0.8367, 0.5927, 0.5899], ["Lu", 0.6941, 0.8776, 0.1533], ["Lu", 0.59, 0.4934, 0.6795], ["O", 0.2076, 0.3664, 0.1621], ["Lu", 0.2626, 0.7291, 0.944], ["Lu", 0.955, 0.0608, 0.1537], ["O", 0.124, 0.3625, 0.413], ["Lu", 0.7437, 0.3964, 0.3806], ["O", 0.3747, 0.18, 0.1659], ["O", 0.5699, 0.287, 0.6885], ["Lu", 0.9838, 0.2185, 0.8472], ["Lu", 0.0522, 0.7765, 0.162], ["O", 0.5684, 0.7491, 0.3312], ["O", 0.2156, 0.3977, 0.6963], ["O", 0.5538, 0.326, 0.0682], ["O", 0.069, 0.9788, 0.5213], ["Lu", 0.1187, 0.9775, 0.9208], ["Lu", 0.5405, 0.9201, 0.4111], ["O", 0.7229, 0.2481, 0.2537], ["O", 0.6403, 0.0203, 0.28], ["Ga", 0.0498, 0.512, 0.3839], ["O", 0.4228, 0.5366, 0.1153], ["Lu", 0.5261, 0.0926, 0.6367], ["Lu", 0.9346, 0.9004, 0.408], ["Lu", 0.8168, 0.4647, 0.8808], ["Ga", 0.2431, 0.7537, 0.397], ["Lu", 0.6238, 0.5098, 0.0982], ["Lu", 0.3657, 0.3495, 0.0519], ["O", 0.8966, 0.7794, 0.5555], ["O", 0.5399, 0.8804, 0.6005], ["O", 0.6215, 0.493, 0.8801], ["O", 0.8986, 0.5011, 0.433], ["Lu", 0.2659, 0.0121, 0.4766], ["O", 0.2332, 0.6845, 0.7572], ["O", 0.4002, 0.0588, 0.7614], ["Lu", 0.2684, 0.4637, 0.5322], ["O", 0.9447, 0.0526, 0.9456], ["O", 0.9865, 0.6207, 0.7217], ["O", 0.808, 0.4235, 0.0719], ["O", 0.4796, 0.9371, 0.1274], ["Ga", 0.8054, 0.2631, 0.1163], ["O", 0.2008, 0.0921, 0.3227], ["O", 0.767, 0.0931, 0.091], ["O", 0.7833, 0.2517, 0.8654], ["O", 0.7851, 0.4392, 0.6972], ["Lu", 0.1329, 0.5184, 0.8017], ["O", 0.3496, 0.8855, 0.3323], ["O", 0.3871, 0.3162, 0.877], ["Lu", 0.5723, 0.2893, 0.8805], ["O", 0.2911, 0.9266, 0.9749], ["O", 0.2287, 0.1814, 0.5632], ["O", 0.2565, 0.7457, 0.1381], ["O", 0.6521, 0.8974, 0.9735], ["O", 0.8215, 0.6448, 0.9429]]}, "run_times": ["r²SCAN and HSE06 on the channel's crystal in our DFT code (4 atoms): 11 s on 16 vCPUs (Intel Xeon).", "melt, quench and vibrations of the glass with PET-MAD, 6 runs (100 atoms): 2,247 to 3,230 s each on 4 vCPUs (AMD EPYC).", "r²SCAN relaxation of the glass in our DFT code, 6 runs (100 atoms): 243 to 832 s each on 16 vCPUs (AMD EPYC, Intel Xeon).", "levels of the glass in our DFT code, once with HSE06 and twice with dielectric-dependent PBE0, 6 runs (100 atoms): 797 to 1,416 s each on 16 vCPUs (Intel Xeon).", "melt and quench of the insulator on the channel with PET-MAD, 10 runs (282 atoms): 1,160 to 3,391 s each on 16 vCPUs (AMD EPYC).", "r²SCAN relaxation of the stack in our DFT code, 10 runs (372 atoms): 436 to 831 s each on 16 vCPUs (Intel Xeon)."]}